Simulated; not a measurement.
{"formula": "Co2Pt2O7", "space_group": "Fd-3m", "property": "Bader charges", "method": {"name": "r²SCAN+U (U = 2.3 eV on Co), with Bader's analysis of the density", "program": "our DFT code", "known_error": "In our tests on over 100 crystals, our DFT code's and VASP's mean charges of an element differed by 0.01 e in the median, and by about 0.3 e at most, in perchlorates, where our DFT code's match a calculation with all the electrons."}, "notes": ["Sites are numbered by element in the order of the structure's list, and are given only where an element's atoms differ by 0.05 e or more.", "A Bader charge is not an oxidation state: in a salt it's usually smaller, and in an alloy it also counts how the atoms share the space.", "Our own script averages the atoms' charges, and gives any maximum of the density on a bond between two like atoms of a non-metal or metalloid to those atoms.", "Electrons between the atoms, as in an electride, count as an atom's unless the density has a maximum there.", "The values leave out spin–orbit coupling.", "The remaining notes are on the crystal's structure and ground state.", "r²SCAN+U can choose the wrong magnetic order, or give one to a crystal that really has none."], "caution": "The crystal's structure or ground state is in some doubt; see the notes after the results.", "structure": {"origin_choice": 2, "cell": {"a": 9.71}, "sites": [["Co", "16c", 0, 0, 0], ["Pt", "16d", 0.5, 0.5, 0.5], ["O", "8a", 0.125, 0.125, 0.125], ["O", "48f", 0.4022, 0.125, 0.125]], "relaxed_in": "r²SCAN+U (U = 2.3 eV on Co)", "starting_structure": "a calculated one from the Alexandria database"}, "values": {"mean_charges_e": {"Co": 1.5, "Pt": 1.75, "O": -0.93}, "charges_of_unlike_sites_e": {"O1": -1.0, "O2": -0.92}, "mean_basin_volumes_Å3": {"Co": 9.2, "Pt": 12.2, "O": 10.2}}, "ground_state": {"method": "r²SCAN+U", "program": "our DFT code", "energy_above_hull_meV_per_atom": 97, "magnetic_order": "ferromagnetic"}, "notes_on_the_results": {"notes": ["The remaining notes are on the crystal's structure and ground state.", "The Co ions lie on a symmetry axis and, by a rough count from the net moment, may have their d level partly filled, and no run started from a Jahn–Teller distortion that alternates from ion to ion. So r²SCAN+U could have missed a gap that needs such a distortion, or an order of the orbitals or charges.", "The crystal comes out as a metal with its U, which suits insulators: a U favours moments, and an order of charges or orbitals that would open a gap can be missed."]}, "run_times": {"this_property": ["Our DFT code, r²SCAN+U single point with Bader charges (22 atoms, 8×8×8 k-mesh, spin-polarised): 32 s on 16 vCPUs (AMD EPYC)."]}}